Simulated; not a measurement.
{"material": "Tm on Ga₂AsSb(110)", "family": "semiconductors under one contact", "design": {"semiconductor": "Ga2AsSb", "face": "(110)", "contact": "Tm"}, "name": "Tm on Ga₂AsSb(110)", "semiconductor": "Ga2AsSb", "semiconductor_face": "(110)", "contact": "Tm", "contact_structure": "hcp", "contact_space_group": "P6_3/mmc", "spin": "none, so any magnetic order is left out", "terminating_element": null, "segregated_element": null, "method": "Periodic cells of alternating semiconductor and contact, each with two interfaces and its own orientation of the contact, which takes the strain. The learned potential PET-MAD chose each cell's endings and arrangement. Our DFT code then relaxed all but the semiconductor's middle in r²SCAN (PAW, 480 eV). A barrier joins r²SCAN's Fermi level to the bulk's HSE06 band edges through the electrostatic potential in that middle, with spin–orbit coupling in the valence edge. It and the interface energy are means of the cell's two interfaces. The interface energy is against the bulk semiconductor and the strained contact, whose strain energy is the learned potential's, at the chemical potentials given, which are in the middle of any range that is left free, and against the pure element for any added atoms. That with no reservoir has each cell at the potentials that favour it least, of those that the two crystals allow with the difference between the two mixed elements held as given. A relaxation has settled once its forces are under 0.12 eV/Å and the next step promises under 0.03 eV, or once they are under 0.35 eV/Å and two steps have gained under 0.03 eV.", "check_against_measurements": {"summary": "The calculated electron barriers were compared with 84 published values, for cleanly laid metals and a few silicides on 16 semiconductors, and their difference between two semiconductors under one contact was 0.42 eV off (root mean square), or 0.38 eV without two partly finished cases. Diamond, SiC, GaN and ZnO were then set aside, as their barriers had been 0.6 to 1.2 eV off in separate checks of changing the contact, and on the other eleven it was 0.30 eV off, against 0.58 eV for predicting none, with barriers that were 0.16 eV too low on average, and nearly 0.4 eV on ZnS, ZnTe and CdTe. The difference between two contacts on one III–V crystal was worse than predicting none, and so was that between two nitrides or other such compounds on Si or Ge. On Ge, counting a later comparison, six of the seven contacts that were calculated under 0.35 eV measure 0.49 to 0.60. The ordered alloys, InAs, GaSb, AlSb, AlP, BP, BAs, BeTe, CdSe, the polar faces of CdS, compound contacts on any of these but Si and Ge, hole barriers, interface energies and the effect of changing the face are unchecked.", "properties": {"electron barrier": {"bar": "missed, with an error in a change of 0.42 eV, against a bar of 0.40 and 1.50 for predicting no change, once two partly finished cases are counted", "least_change_taken_as_resolved": "0.45 eV"}}, "failed": {"a barrier's change between two contacts on one III–V crystal": "an error in a change of 0.22 eV, against a bar of 0.40 and 0.17 for predicting no change", "a barrier's change between two nitrides or other such compounds on Si or Ge": "an error in a change of 0.36 eV, against a bar of 0.40 and 0.26 for predicting no change"}}, "known_limit": "Where our DFT code holds a lanthanide's 4f shell in the core, it uses pslibrary's PAW files with an added f projector. That projector was set by agreement with VASP, so a repeat in VASP isn't wholly independent.", "notes": ["arsenic's chemical potential is against its layers as r²SCAN relaxed them, which lie much further apart than in grey arsenic", "the 4f electrons of Tm are held in the core, as for a trivalent atom", "every interface is clean and at 0 K; the search lets the outer 3 to 4 Å of each crystal mix, which for a reactive metal can take up most or all of the contact, as that may be only 11 Å thick", "the search is short and can miss the lowest arrangement, and the barriers have no image lowering or band bending", "the k-mesh is shifted to leave out the zone's centre, so states at a band's very edge aren't sampled; a negative barrier means that the Fermi level lies in the band, and its size is rough", "VASP supplied the band edges' small steps from the k-mesh to the true extrema, and the spin–orbit shift", "the learned potential was given Y in place of Tm", "the two mixed elements' chemical potentials differ as the energies of formation of GaAs and GaSb do, or as nearly as the contact allows", "Ga₂AsSb is an ordered crystal, which stands for the alloy with equal parts", "a parent compound's calculated gap is 0.2 to 0.4 eV too narrow, so this crystal's is probably narrower than the real alloy's"], "caution": "Some of these results are doubtful; see the notes after them.", "electron_barrier_eV": 0.06, "hole_barrier_eV": 0.35, "hse06_band_gap_eV": 0.41, "interface_energy_J_per_m2": -3.14, "interface_energy_with_no_reservoir_J_per_m2": -3.07, "values_are": "means over the cells", "cells_without_a_result": 0, "barrier_standard_error_eV": 0.1, "barrier_standard_error_is": "from the 0.14 eV by which such a contact's cells usually scatter", "chemical_potentials_against_the_elements_eV": {"Ga": -0.2, "As": -0.63, "Sb": -0.2, "Tm": 0.0}, "cells": [{"contact_face": "(0001)", "contact_strains_percent": [-4.2, -6.2], "area_angstrom2": 98.6, "formula": "As29Ga51Sb25Tm52", "electron_barrier_eV": 0.07, "hole_barrier_eV": 0.34, "interface_energy_J_per_m2": -3.0, "rough_electron_barriers_at_the_semiconductors_upper_and_lower_faces_from_the_field_in_its_middle_eV": [0.19, -0.05], "depth_of_the_deepest_atom_whose_bonding_differs_from_the_bulks_angstrom": 3.9, "k_mesh": [4, 2, 1], "largest_force_eV_per_angstrom": 0.103, "relaxation_settled": true, "thickest_mixed_layer_angstrom": 6.3, "contact_atoms": 52, "contact_atoms_over_3.6_angstrom_from_the_semiconductors": 10, "structure_from_the_learned_potential": {"lattice_angstrom": [[0.0, 5.905, 0.0], [-16.703, 0.0, 0.0], [-5.207, 0.59, 42.287]], "species": ["Tm", "Tm", "Tm", "Tm", "Tm", "Tm", "Tm", "Tm", "Tm", "As", "As", "Ga", "Ga", "Tm", "Tm", "Ga", "Tm", "Tm", "Tm", "As", "Tm", "Tm", "Ga", "Ga", "Tm", "Ga", "Sb", "Ga", "As", "Tm", "Sb", "Tm", "Sb", "Tm", "Sb", "Sb", "Ga", "Tm", "As", "As", "Ga", "As", "As", "Ga", "Ga", "Ga", "Ga", "Ga", "Ga", "Ga", "Sb", "Sb", "Sb", "Sb", "As", "Ga", "As", "Ga", "As", "Ga", "As", "Ga", "Ga", "Sb", "Ga", "Sb", "Ga", "Sb", "Ga", "Sb", "As", "Ga", "As", "Ga", "As", "Ga", "As", "Ga", "Ga", "Sb", "Ga", "Sb", "Ga", "Sb", "Ga", "Sb", "As", "Ga", "As", "Ga", "As", "Ga", "As", "Ga", "Ga", "Sb", "Ga", "Sb", "Ga", "Sb", "Ga", "Sb", "Ga", "As", "As", "As", "Ga", "As", "Ga", "Ga", "Ga", "Ga", "Tm", "Ga", "Ga", "Sb", "Tm", "Tm", "Sb", "Sb", "Tm", "As", "Sb", "Tm", "As", "Tm", "Tm", "As", "Tm", "Tm", "Tm", "Tm", "Tm", "As", "Ga", "Ga", "As", "Ga", "Tm", "Tm", "Tm", "Tm", "Tm", "Tm", "Tm", "Tm", "Tm", "Tm", "Tm", "Tm", "Tm", "Tm", "Tm", "Tm", "Tm", "Tm", "Tm"], "cartesian_positions_angstrom": [[-12.727, 5.141, -21.086], [-8.682, 2.741, -19.671], [-6.409, 6.257, -19.694], [-2.847, 1.091, -19.13], [-15.818, 1.22, -19.289], [-10.164, 5.746, -18.774], [-4.905, 3.634, -18.227], [-12.43, 2.526, -18.672], [-0.498, 3.961, -18.039], [-7.769, 4.474, -17.577], [-14.737, 2.41, -16.906], [-4.939, 0.98, -16.874], [-2.696, 2.363, -16.418], [-13.893, 5.41, -16.757], [-7.897, 1.478, -16.467], [-11.066, 1.157, -16.282], [-2.654, 5.268, -15.828], [-10.071, 4.183, -15.79], [-6.053, 4.613, -15.322], [0.049, 4.991, -15.253], [-0.091, 2.008, -14.829], [-13.044, 2.479, -14.402], [-12.274, 5.351, -14.316], [-10.132, 1.918, -13.931], [-4.179, 1.962, -13.811], [-7.822, 2.925, -13.736], [-8.289, 5.806, -13.742], [-14.73, 5.74, -13.78], [-3.934, 4.862, -13.3], [-1.05, 4.818, -12.404], [-15.106, 3.26, -12.312], [-10.388, 4.455, -11.96], [-1.632, 1.798, -11.778], [-6.394, 4.562, -11.689], [-11.468, 1.452, -11.606], [-6.193, 1.602, -11.386], [-3.828, 0.339, -11.092], [-14.344, 6.165, -10.921], [-8.438, 4.419, -9.493], [-16.607, 4.696, -9.421], [-14.644, 3.137, -9.546], [-12.52, 4.481, -9.406], [-4.082, 4.474, -9.321], [-1.892, 3.167, -9.462], [-10.521, 2.877, -9.436], [-6.312, 3.042, -9.182], [-12.539, 5.762, -7.298], [-8.412, 5.729, -7.35], [-0.002, 5.841, -7.255], [-4.108, 5.842, -7.256], [-14.606, 1.481, -7.416], [-2.046, 1.557, -7.366], [-10.466, 1.431, -7.292], [-6.278, 1.388, -7.233], [-12.527, 4.429, -5.22], [-14.615, 3.055, -5.22], [-8.351, 4.429, -5.22], [-10.439, 3.055, -5.22], [-4.176, 4.429, -5.22], [-6.264, 3.055, -5.22], [-16.703, 4.429, -5.22], [-2.088, 3.055, -5.22], [-12.527, 5.803, -3.132], [-14.615, 1.476, -3.132], [-8.351, 5.803, -3.132], [-10.439, 1.476, -3.132], [-4.176, 5.803, -3.132], [-6.264, 1.476, -3.132], [-16.703, 5.803, -3.132], [-2.088, 1.476, -3.132], [-12.527, 4.429, -1.044], [-14.615, 3.055, -1.044], [-8.351, 4.429, -1.044], [-10.439, 3.055, -1.044], [-4.176, 4.429, -1.044], [-6.264, 3.055, -1.044], [-16.703, 4.429, -1.044], [-2.088, 3.055, -1.044], [-12.527, 5.803, 1.044], [-14.615, 1.476, 1.044], [-8.351, 5.803, 1.044], [-10.439, 1.476, 1.044], [-4.176, 5.803, 1.044], [-6.264, 1.476, 1.044], [-16.703, 5.803, 1.044], [-2.088, 1.476, 1.044], [-12.527, 4.429, 3.132], [-14.615, 3.055, 3.132], [-8.351, 4.429, 3.132], [-10.439, 3.055, 3.132], [-4.176, 4.429, 3.132], [-6.264, 3.055, 3.132], [-16.703, 4.429, 3.132], [-2.088, 3.055, 3.132], [-12.527, 5.803, 5.22], [-14.615, 1.476, 5.22], [-8.351, 5.803, 5.22], [-10.439, 1.476, 5.22], [-4.176, 5.803, 5.22], [-6.264, 1.476, 5.22], [-16.703, 5.803, 5.22], [-2.088, 1.476, 5.22], [-6.262, 3.133, 7.262], [-0.05, 4.512, 7.262], [-12.605, 4.511, 7.384], [-8.253, 4.539, 7.324], [-14.678, 3.11, 7.24], [-4.148, 4.517, 7.448], [-11.26, 2.256, 7.617], [-1.926, 2.937, 7.553], [-12.498, 0.776, 9.138], [-0.915, 0.399, 8.775], [-4.012, 1.29, 8.681], [-6.657, 5.588, 8.995], [-6.701, 2.268, 9.522], [-15.125, 1.638, 9.376], [-10.302, 4.544, 9.35], [-14.492, 4.61, 10.055], [-9.286, 1.566, 10.167], [-0.79, 4.394, 11.06], [-0.666, 1.47, 11.574], [-3.619, 1.3, 11.551], [-7.046, 4.198, 11.71], [-3.691, 4.245, 11.87], [-12.112, 3.433, 11.259], [-6.423, 1.204, 12.141], [-11.869, 0.419, 12.166], [-14.704, 0.231, 12.748], [-9.814, 3.296, 12.969], [-0.344, 4.791, 14.202], [-13.891, 3.242, 13.388], [-3.364, 1.236, 14.368], [-6.172, 4.244, 14.636], [-3.248, 4.188, 14.865], [0.103, 1.813, 14.534], [-11.606, -1.082, 14.803], [-6.267, 1.3, 15.078], [-14.197, 0.128, 15.287], [-9.008, 0.29, 15.144], [-14.808, 3.016, 16.589], [-1.42, 2.746, 16.875], [-8.7, 3.307, 17.23], [-11.65, 2.032, 15.846], [0.512, -0.015, 17.715], [-4.91, 2.738, 17.27], [-12.261, -0.749, 17.566], [-6.681, -0.17, 17.865], [-4.586, 5.084, 20.816], [-2.843, 2.484, 19.944], [-7.786, 4.844, 21.337], [-6.409, 2.12, 20.177], [-10.798, 3.997, 20.649], [-9.683, 1.0, 19.378], [-14.214, 5.514, 20.378], [-12.937, 2.268, 19.274], [-3.009, 5.637, 17.719], [0.482, 2.717, 20.055]]}, "structure_relaxed_in_r2scan": {"lattice_angstrom": [[0.0, 5.905, 0.0], [-16.703, 0.0, 0.0], [-5.158, 0.242, 41.322]], "species": ["Tm", "Tm", "Tm", "Tm", "Tm", "Tm", "Tm", "Tm", "Tm", "As", "As", "Ga", "Ga", "Tm", "Tm", "Ga", "Tm", "Tm", "Tm", "As", "Tm", "Tm", "Ga", "Ga", "Tm", "Ga", "Sb", "Ga", "As", "Tm", "Sb", "Tm", "Sb", "Tm", "Sb", "Sb", "Ga", "Tm", "As", "As", "Ga", "As", "As", "Ga", "Ga", "Ga", "Ga", "Ga", "Ga", "Ga", "Sb", "Sb", "Sb", "Sb", "As", "Ga", "As", "Ga", "As", "Ga", "As", "Ga", "Ga", "Sb", "Ga", "Sb", "Ga", "Sb", "Ga", "Sb", "As", "Ga", "As", "Ga", "As", "Ga", "As", "Ga", "Ga", "Sb", "Ga", "Sb", "Ga", "Sb", "Ga", "Sb", "As", "Ga", "As", "Ga", "As", "Ga", "As", "Ga", "Ga", "Sb", "Ga", "Sb", "Ga", "Sb", "Ga", "Sb", "Ga", "As", "As", "As", "Ga", "As", "Ga", "Ga", "Ga", "Ga", "Tm", "Ga", "Ga", "Sb", "Tm", "Tm", "Sb", "Sb", "Tm", "As", "Sb", "Tm", "As", "Tm", "Tm", "As", "Tm", "Tm", "Tm", "Tm", "Tm", "As", "Ga", "Ga", "As", "Ga", "Tm", "Tm", "Tm", "Tm", "Tm", "Tm", "Tm", "Tm", "Tm", "Tm", "Tm", "Tm", "Tm", "Tm", "Tm", "Tm", "Tm", "Tm", "Tm"], "cartesian_positions_angstrom": [[-12.66, 4.931, -20.995], [-8.844, 2.881, -19.15], [-6.681, 6.281, -19.396], [-3.298, 1.088, -19.02], [-16.638, 0.637, -18.215], [-10.183, 5.865, -18.652], [-5.088, 3.658, -17.98], [-12.58, 2.528, -18.366], [-0.583, 3.54, -18.023], [-7.968, 4.656, -17.186], [-14.835, 2.231, -16.721], [-5.046, 1.03, -16.649], [-2.768, 2.31, -16.376], [-14.056, 5.15, -16.435], [-7.884, 1.569, -16.148], [-10.786, 1.562, -16.338], [-2.758, 5.237, -15.841], [-10.41, 4.553, -15.541], [-6.11, 4.688, -15.153], [-0.062, 5.147, -15.439], [-0.242, 2.155, -14.754], [-12.974, 2.036, -14.44], [-12.779, 4.947, -13.769], [-10.11, 2.135, -13.853], [-4.215, 1.963, -13.779], [-7.84, 3.014, -13.462], [-8.343, 5.859, -13.538], [-15.116, 6.083, -13.619], [-3.905, 4.856, -13.26], [-0.902, 4.893, -12.337], [-14.914, 3.387, -12.632], [-10.388, 4.467, -11.831], [-1.598, 1.868, -11.862], [-6.364, 4.671, -11.592], [-11.376, 1.444, -11.513], [-6.205, 1.703, -11.417], [-3.796, 0.415, -11.1], [-14.14, 6.019, -10.918], [-8.409, 4.452, -9.483], [-16.496, 4.62, -9.498], [-14.553, 2.864, -9.738], [-12.507, 4.381, -9.357], [-4.037, 4.525, -9.344], [-1.854, 3.183, -9.495], [-10.461, 2.892, -9.372], [-6.267, 3.097, -9.166], [-12.578, 5.751, -7.31], [-8.384, 5.734, -7.347], [0.067, 5.803, -7.31], [-4.067, 5.858, -7.26], [-14.593, 1.511, -7.348], [-1.991, 1.549, -7.389], [-10.462, 1.402, -7.277], [-6.25, 1.401, -7.244], [-12.527, 4.429, -5.22], [-14.615, 3.055, -5.22], [-8.351, 4.429, -5.22], [-10.439, 3.055, -5.22], [-4.176, 4.429, -5.22], [-6.264, 3.055, -5.22], [-16.703, 4.429, -5.22], [-2.088, 3.055, -5.22], [-12.527, 5.803, -3.132], [-14.615, 1.476, -3.132], [-8.351, 5.803, -3.132], [-10.439, 1.476, -3.132], [-4.176, 5.803, -3.132], [-6.264, 1.476, -3.132], [-16.703, 5.803, -3.132], [-2.088, 1.476, -3.132], [-12.527, 4.429, -1.044], [-14.615, 3.055, -1.044], [-8.351, 4.429, -1.044], [-10.439, 3.055, -1.044], [-4.176, 4.429, -1.044], [-6.264, 3.055, -1.044], [-16.703, 4.429, -1.044], [-2.088, 3.055, -1.044], [-12.527, 5.803, 1.044], [-14.615, 1.476, 1.044], [-8.351, 5.803, 1.044], [-10.439, 1.476, 1.044], [-4.176, 5.803, 1.044], [-6.264, 1.476, 1.044], [-16.703, 5.803, 1.044], [-2.088, 1.476, 1.044], [-12.527, 4.429, 3.132], [-14.615, 3.055, 3.132], [-8.351, 4.429, 3.132], [-10.439, 3.055, 3.132], [-4.176, 4.429, 3.132], [-6.264, 3.055, 3.132], [-16.703, 4.429, 3.132], [-2.088, 3.055, 3.132], [-12.527, 5.803, 5.22], [-14.615, 1.476, 5.22], [-8.351, 5.803, 5.22], [-10.439, 1.476, 5.22], [-4.176, 5.803, 5.22], [-6.264, 1.476, 5.22], [-16.703, 5.803, 5.22], [-2.088, 1.476, 5.22], [-6.182, 3.132, 7.273], [-0.103, 4.493, 7.279], [-12.611, 4.498, 7.398], [-8.249, 4.484, 7.334], [-14.741, 3.102, 7.251], [-4.114, 4.575, 7.397], [-11.22, 2.317, 7.593], [-2.053, 2.936, 7.587], [-12.363, 0.74, 9.134], [-0.9, 0.381, 8.855], [-3.955, 1.174, 8.839], [-6.854, 5.747, 9.071], [-6.524, 2.322, 9.564], [-15.013, 1.623, 9.434], [-10.208, 4.5, 9.388], [-14.361, 4.57, 10.032], [-9.137, 1.512, 10.285], [-0.66, 4.36, 11.076], [-0.457, 1.454, 11.653], [-3.459, 1.329, 11.64], [-6.951, 4.344, 11.659], [-3.493, 4.281, 11.947], [-12.029, 3.343, 11.18], [-6.262, 1.343, 12.158], [-11.767, 0.373, 12.091], [-14.532, 0.11, 12.571], [-9.74, 3.246, 12.919], [-0.206, 4.849, 14.122], [-13.847, 3.099, 13.272], [-3.142, 1.363, 14.393], [-6.048, 4.303, 14.491], [-3.149, 4.295, 14.808], [-0.03, 1.903, 14.611], [-11.561, -1.145, 14.578], [-6.084, 1.413, 14.984], [-14.055, 0.206, 15.131], [-8.905, 0.253, 14.899], [-14.802, 3.202, 16.433], [-1.386, 3.079, 17.079], [-8.474, 3.225, 16.888], [-11.554, 1.923, 15.692], [0.515, 0.212, 17.252], [-4.843, 2.933, 17.254], [-11.911, -1.028, 17.312], [-6.627, -0.037, 17.482], [-4.528, 4.863, 20.22], [-2.932, 2.058, 20.062], [-7.82, 4.494, 20.573], [-6.236, 1.808, 20.02], [-10.92, 3.729, 20.162], [-9.678, 0.904, 18.941], [-14.289, 4.985, 19.641], [-13.038, 1.855, 18.881], [-3.025, 5.914, 17.471], [0.478, 2.222, 19.844]]}}, {"contact_face": "(10-11)", "contact_strains_percent": [-6.2, -6.4], "area_angstrom2": 98.6, "formula": "As31Ga50Sb24Tm41", "electron_barrier_eV": 0.06, "hole_barrier_eV": 0.35, "interface_energy_J_per_m2": -3.27, "rough_electron_barriers_at_the_semiconductors_upper_and_lower_faces_from_the_field_in_its_middle_eV": [-0.02, 0.13], "depth_of_the_deepest_atom_whose_bonding_differs_from_the_bulks_angstrom": 4.3, "k_mesh": [4, 4, 1], "largest_force_eV_per_angstrom": 0.047, "relaxation_settled": true, "thickest_mixed_layer_angstrom": 8.5, "contact_atoms": 41, "contact_atoms_over_3.6_angstrom_from_the_semiconductors": 0, "structure_from_the_learned_potential": {"lattice_angstrom": [[8.351, 5.905, 0.0], [-8.351, 5.905, 0.0], [-0.722, 0.196, 39.255]], "species": ["As", "Ga", "Ga", "Ga", "Tm", "Tm", "Tm", "Tm", "Tm", "Tm", "Ga", "Tm", "As", "As", "Tm", "As", "As", "Sb", "Tm", "As", "Tm", "Tm", "Sb", "As", "Tm", "Tm", "Tm", "Sb", "Sb", "Ga", "Ga", "Ga", "Tm", "Ga", "As", "As", "Ga", "Ga", "Ga", "As", "Ga", "Ga", "Ga", "Sb", "Ga", "Ga", "Sb", "Sb", "Sb", "As", "Ga", "As", "Ga", "As", "Ga", "As", "Ga", "Ga", "Sb", "Ga", "Sb", "Ga", "Sb", "Ga", "Sb", "As", "Ga", "As", "Ga", "As", "Ga", "As", "Ga", "Ga", "Sb", "Ga", "Sb", "Ga", "Sb", "Ga", "Sb", "As", "Ga", "As", "Ga", "As", "Ga", "As", "Ga", "Ga", "Sb", "Ga", "Sb", "Ga", "Sb", "Ga", "Sb", "As", "As", "As", "As", "Ga", "Ga", "Ga", "Ga", "Tm", "Ga", "Sb", "Ga", "Ga", "Sb", "Sb", "Sb", "Tm", "Tm", "Tm", "Tm", "Tm", "Tm", "As", "Tm", "As", "As", "As", "As", "Ga", "Tm", "Tm", "Tm", "Tm", "Tm", "Tm", "Tm", "Tm", "Ga", "Ga", "Tm", "Tm", "Tm", "Tm", "Tm", "Tm", "Tm", "Tm", "Tm", "Tm"], "cartesian_positions_angstrom": [[-3.52, 3.528, -18.724], [-1.155, 9.306, -18.929], [0.503, 3.46, -18.49], [-2.079, 7.161, -17.978], [0.774, 6.488, -18.069], [4.212, 3.769, -18.073], [7.116, 6.154, -17.866], [1.887, 10.164, -18.032], [4.11, 7.677, -16.687], [-1.663, 4.352, -16.605], [-4.408, 6.593, -18.692], [1.631, 2.02, -16.256], [5.13, 5.303, -15.768], [1.526, 7.981, -15.901], [-1.2, 8.986, -15.747], [0.537, 11.362, -15.715], [-3.494, 3.501, -14.67], [-4.197, 8.652, -14.612], [6.807, 7.11, -14.28], [0.114, 3.589, -14.322], [2.054, 5.674, -14.08], [2.1, 9.793, -13.738], [-0.497, 7.474, -13.083], [-4.522, 6.276, -13.0], [-2.029, 4.754, -12.586], [1.751, 2.195, -12.396], [-2.552, 9.521, -12.096], [3.264, 7.5, -11.74], [7.929, 5.854, -11.67], [-2.359, 1.93, -11.577], [2.831, 4.812, -11.31], [-4.208, 7.04, -10.653], [0.327, 7.21, -10.194], [2.281, 9.313, -9.752], [0.123, 4.416, -9.513], [-4.069, 4.801, -9.41], [-0.188, 10.184, -9.474], [-2.076, 3.2, -9.506], [-2.388, 8.568, -9.444], [4.187, 4.417, -9.242], [2.29, 2.75, -9.473], [-0.082, 11.589, -7.404], [0.116, 5.713, -7.312], [2.137, 7.493, -7.479], [-4.228, 5.842, -7.192], [4.22, 5.9, -7.268], [6.304, 7.478, -7.385], [-2.042, 7.278, -7.229], [-6.358, 7.322, -7.252], [-4.176, 4.429, -5.22], [2.088, 8.96, -5.22], [0.0, 10.334, -5.22], [-2.088, 8.96, -5.22], [0.0, 4.429, -5.22], [-2.088, 3.055, -5.22], [4.176, 4.429, -5.22], [2.088, 3.055, -5.22], [-4.176, 5.803, -3.132], [2.088, 7.381, -3.132], [0.0, 11.708, -3.132], [-2.088, 7.381, -3.132], [0.0, 5.803, -3.132], [6.264, 7.381, -3.132], [4.176, 5.803, -3.132], [-6.264, 7.381, -3.132], [-4.176, 4.429, -1.044], [2.088, 8.96, -1.044], [0.0, 10.334, -1.044], [-2.088, 8.96, -1.044], [0.0, 4.429, -1.044], [-2.088, 3.055, -1.044], [4.176, 4.429, -1.044], [2.088, 3.055, -1.044], [-4.176, 5.803, 1.044], [2.088, 7.381, 1.044], [0.0, 11.708, 1.044], [-2.088, 7.381, 1.044], [0.0, 5.803, 1.044], [6.264, 7.381, 1.044], [4.176, 5.803, 1.044], [-6.264, 7.381, 1.044], [-4.176, 4.429, 3.132], [2.088, 8.96, 3.132], [0.0, 10.334, 3.132], [-2.088, 8.96, 3.132], [0.0, 4.429, 3.132], [-2.088, 3.055, 3.132], [4.176, 4.429, 3.132], [2.088, 3.055, 3.132], [-4.176, 5.803, 5.22], [2.088, 7.381, 5.22], [0.0, 11.708, 5.22], [-2.088, 7.381, 5.22], [0.0, 5.803, 5.22], [6.264, 7.381, 5.22], [4.176, 5.803, 5.22], [-6.264, 7.381, 5.22], [4.248, 4.459, 7.278], [0.006, 10.367, 7.271], [-4.178, 4.493, 7.371], [0.036, 4.559, 7.421], [2.068, 8.99, 7.339], [2.143, 3.084, 7.162], [-2.066, 3.141, 7.264], [-2.067, 8.903, 7.391], [2.514, 5.076, 9.37], [0.026, 11.617, 9.42], [-6.19, 7.577, 9.424], [-4.187, 5.54, 9.69], [-0.361, 5.611, 9.969], [-2.228, 7.541, 9.818], [-2.123, 1.406, 9.22], [1.504, 7.966, 9.798], [-0.004, 2.783, 11.346], [6.286, 5.285, 11.488], [4.172, 8.201, 11.115], [1.741, 10.88, 11.693], [-2.619, 5.162, 12.357], [-4.406, 8.296, 11.884], [3.338, 5.229, 12.047], [0.808, 6.728, 12.696], [6.258, 7.844, 13.065], [-6.633, 7.406, 13.247], [-0.399, 9.8, 13.22], [3.456, 9.59, 13.511], [-0.605, 3.915, 14.101], [4.143, 6.503, 14.378], [7.957, 6.559, 14.898], [2.189, 3.691, 15.083], [-4.726, 6.287, 14.94], [-1.238, 6.083, 15.768], [1.373, 9.294, 15.348], [-3.216, 3.3, 15.784], [-2.351, 9.254, 15.126], [1.813, 6.545, 16.111], [-0.354, 3.174, 16.609], [1.155, 1.778, 18.886], [6.202, 8.293, 18.791], [-3.828, 8.09, 18.145], [-0.333, 8.065, 18.105], [2.844, 7.764, 18.791], [1.138, 4.902, 18.438], [-2.284, 5.397, 19.086], [4.508, 5.314, 17.641], [-0.706, 11.049, 18.108], [-5.485, 5.008, 18.094]]}, "structure_relaxed_in_r2scan": {"lattice_angstrom": [[8.351, 5.905, 0.0], [-8.351, 5.905, 0.0], [-0.814, 0.132, 38.655]], "species": ["As", "Ga", "Ga", "Ga", "Tm", "Tm", "Tm", "Tm", "Tm", "Tm", "Ga", "Tm", "As", "As", "Tm", "As", "As", "Sb", "Tm", "As", "Tm", "Tm", "Sb", "As", "Tm", "Tm", "Tm", "Sb", "Sb", "Ga", "Ga", "Ga", "Tm", "Ga", "As", "As", "Ga", "Ga", "Ga", "As", "Ga", "Ga", "Ga", "Sb", "Ga", "Ga", "Sb", "Sb", "Sb", "As", "Ga", "As", "Ga", "As", "Ga", "As", "Ga", "Ga", "Sb", "Ga", "Sb", "Ga", "Sb", "Ga", "Sb", "As", "Ga", "As", "Ga", "As", "Ga", "As", "Ga", "Ga", "Sb", "Ga", "Sb", "Ga", "Sb", "Ga", "Sb", "As", "Ga", "As", "Ga", "As", "Ga", "As", "Ga", "Ga", "Sb", "Ga", "Sb", "Ga", "Sb", "Ga", "Sb", "As", "As", "As", "As", "Ga", "Ga", "Ga", "Ga", "Tm", "Ga", "Sb", "Ga", "Ga", "Sb", "Sb", "Sb", "Tm", "Tm", "Tm", "Tm", "Tm", "Tm", "As", "Tm", "As", "As", "As", "As", "Ga", "Tm", "Tm", "Tm", "Tm", "Tm", "Tm", "Tm", "Tm", "Ga", "Ga", "Tm", "Tm", "Tm", "Tm", "Tm", "Tm", "Tm", "Tm", "Tm", "Tm"], "cartesian_positions_angstrom": [[-3.611, 3.748, -18.506], [-1.171, 9.322, -18.718], [0.602, 3.587, -18.252], [-1.98, 7.114, -17.804], [0.79, 6.522, -17.928], [4.25, 3.624, -17.783], [7.057, 5.95, -17.533], [1.786, 10.119, -17.945], [4.145, 7.626, -16.686], [-1.606, 4.323, -16.487], [-4.308, 6.489, -18.423], [1.596, 1.946, -16.162], [5.057, 5.286, -15.5], [1.603, 7.943, -15.813], [-1.15, 8.947, -15.59], [0.563, 11.31, -15.521], [-3.46, 3.412, -14.684], [-4.131, 8.486, -14.578], [6.788, 7.191, -14.231], [0.189, 3.566, -14.244], [2.097, 5.682, -14.006], [2.24, 9.713, -13.741], [-0.524, 7.411, -13.034], [-4.503, 6.096, -12.982], [-2.022, 4.641, -12.625], [1.887, 2.164, -12.441], [-2.544, 9.569, -12.107], [3.298, 7.505, -11.75], [7.938, 5.869, -11.678], [-2.33, 1.922, -11.544], [2.965, 4.772, -11.387], [-4.17, 7.029, -10.668], [0.344, 7.206, -10.209], [2.319, 9.241, -9.712], [0.065, 4.471, -9.454], [-4.075, 4.803, -9.399], [-0.134, 10.159, -9.512], [-2.07, 3.225, -9.477], [-2.352, 8.576, -9.481], [4.197, 4.388, -9.264], [2.185, 2.842, -9.556], [-0.081, 11.581, -7.424], [0.044, 5.735, -7.301], [2.102, 7.478, -7.455], [-4.253, 5.861, -7.188], [4.192, 5.891, -7.275], [6.279, 7.462, -7.385], [-2.079, 7.309, -7.238], [-6.377, 7.362, -7.311], [-4.176, 4.429, -5.22], [2.088, 8.96, -5.22], [0.0, 10.334, -5.22], [-2.088, 8.96, -5.22], [0.0, 4.429, -5.22], [-2.088, 3.055, -5.22], [4.176, 4.429, -5.22], [2.088, 3.055, -5.22], [-4.176, 5.803, -3.132], [2.088, 7.381, -3.132], [0.0, 11.708, -3.132], [-2.088, 7.381, -3.132], [0.0, 5.803, -3.132], [6.264, 7.381, -3.132], [4.176, 5.803, -3.132], [-6.264, 7.381, -3.132], [-4.176, 4.429, -1.044], [2.088, 8.96, -1.044], [0.0, 10.334, -1.044], [-2.088, 8.96, -1.044], [0.0, 4.429, -1.044], [-2.088, 3.055, -1.044], [4.176, 4.429, -1.044], [2.088, 3.055, -1.044], [-4.176, 5.803, 1.044], [2.088, 7.381, 1.044], [0.0, 11.708, 1.044], [-2.088, 7.381, 1.044], [0.0, 5.803, 1.044], [6.264, 7.381, 1.044], [4.176, 5.803, 1.044], [-6.264, 7.381, 1.044], [-4.176, 4.429, 3.132], [2.088, 8.96, 3.132], [0.0, 10.334, 3.132], [-2.088, 8.96, 3.132], [0.0, 4.429, 3.132], [-2.088, 3.055, 3.132], [4.176, 4.429, 3.132], [2.088, 3.055, 3.132], [-4.176, 5.803, 5.22], [2.088, 7.381, 5.22], [0.0, 11.708, 5.22], [-2.088, 7.381, 5.22], [0.0, 5.803, 5.22], [6.264, 7.381, 5.22], [4.176, 5.803, 5.22], [-6.264, 7.381, 5.22], [4.202, 4.505, 7.346], [0.013, 10.336, 7.227], [-4.133, 4.531, 7.378], [0.019, 4.549, 7.415], [2.12, 9.037, 7.303], [2.152, 3.058, 7.207], [-2.066, 3.128, 7.264], [-2.094, 8.881, 7.452], [2.27, 5.208, 9.294], [0.123, 11.56, 9.372], [-6.177, 7.606, 9.472], [-3.955, 5.496, 9.785], [-0.775, 5.215, 10.026], [-2.073, 7.68, 9.998], [-1.945, 1.377, 9.211], [1.718, 8.15, 9.779], [0.0, 2.7, 11.38], [6.343, 5.281, 11.422], [4.373, 8.292, 11.004], [1.828, 10.851, 11.64], [-2.592, 5.148, 12.388], [-4.426, 8.295, 11.837], [3.375, 5.215, 11.847], [0.63, 6.967, 12.322], [6.239, 7.698, 13.032], [-6.568, 7.334, 13.185], [-0.34, 9.772, 13.09], [3.494, 9.517, 13.414], [-0.703, 3.659, 14.13], [4.099, 6.355, 14.206], [8.021, 6.436, 14.715], [2.138, 3.488, 15.157], [-4.608, 6.202, 14.818], [-1.104, 6.009, 15.543], [1.376, 9.217, 15.218], [-3.282, 3.156, 15.75], [-2.316, 9.246, 15.037], [1.802, 6.473, 15.854], [-0.453, 3.058, 16.608], [1.144, 1.767, 18.687], [6.149, 8.214, 18.825], [-3.861, 8.047, 17.819], [-0.406, 8.08, 17.841], [2.786, 7.835, 18.355], [1.167, 4.865, 18.165], [-2.324, 5.283, 18.646], [4.525, 5.315, 17.557], [-0.751, 11.118, 17.777], [-5.66, 5.085, 17.734]]}}], "notes_on_the_results": {"notes": ["in cell 2 the two interfaces together are rich in the semiconductor's anions, as the search could choose among a face's endings and add atoms; a real contact with fewer to draw on could have another barrier", "in cell 2 none of the contact's atoms is clear of the semiconductor's, so the Fermi level is the reacted layer's, which needn't be a metal", "at electron barriers under 0.19 eV the Fermi level is inside r²SCAN's own conduction band, whose electrons may hold the barrier up", "in all of its cells the two crystals have mixed, so the interface isn't abrupt: the barrier there is that of the mixed layer found, and not of the contact's own crystal and face, and the interface energy includes the heat of that reaction, as far as this thin cell and short search let it go", "the search could add or remove atoms at the chemical potentials given, as if from a reservoir, and the interface energy includes what that gained; had the two crystals been their only source, with pure elements left over or the alloy's proportions shifted, the same cells would give −3.07 J/m², or less if those elements reacted in turn", "the learned potential has this contact's own cell up to 4% from r²SCAN's, so its choice of cells, and the strain energy that the interface energy rests on, are less sure"]}, "run_times": ["structure search with the learned potential PET-MAD, 2 runs (146 to 157 atoms): 773 to 909 s each on 16 vCPUs (AMD EPYC).", "r²SCAN relaxation in our DFT code (157 atoms): 618 s on 60 vCPUs (AMD EPYC).", "r²SCAN single point in our DFT code (157 atoms): 559 s on 60 vCPUs (Intel Xeon).", "r²SCAN relaxation in our DFT code (146 atoms): 582 s on 16 vCPUs (Intel Xeon).", "r²SCAN single point in our DFT code (146 atoms): 172 s on 60 vCPUs (AMD EPYC)."]}